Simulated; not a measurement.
{"formula": "Sr2LaWO6", "space_group": "C2/m", "property": "infrared spectrum", "method": {"name": "r²SCAN+U (U = 3 eV on W), from the harmonic vibrations at Γ and the Born charges, with those charges from Berry phases, and with the electronic permittivity in HSE06", "program": "dft", "known_error": "In our tests of r²SCAN on 200 measured infrared and Raman lines of 41 crystals, half of the frequencies were within 1.6% and nine in ten within 7%, soft ones worst, but no intensity was compared with a measurement; none of those tests was on a magnet."}, "notes": ["In our tests HSE06's electronic permittivity was 5% below the measured one in MnO, and 7 to 25% below PBEsol+U's in four oxides.", "By symmetry, the optical modes are 7Ag + 5Bg, seen in Raman spectra alone; and 6Au + 9Bu, seen in infrared spectra alone.", "Only a few kinds of bond are examined in naming a mode's motion, so it may also stretch others.", "The magnetic order has less symmetry than the atoms, and the modes are averaged over its domains, so any splitting that it causes is left out.", "The lines are at their harmonic, transverse frequencies. Stability away from Γ wasn't calculated. Intensities are areas, averaged over directions and for a mole of the formula as it's written. A relative one has the largest as 100, and is null where symmetry forbids the line. Brackets give the direction of the field that is absorbed. Only the main shares of the kinetic energy are given.", "The values leave out spin–orbit coupling.", "The remaining notes are on the crystal's structure and ground state.", "The gap in r²SCAN+U may be too narrow, but a U on Mo or W can also open a gap in a crystal that is really a metal.", "The magnetic orders were compared without spin–orbit coupling, which is strong on W, and can change which is lowest.", "r²SCAN+U can choose the wrong magnetic order, or give one to a crystal that really has none.", "A U can give moments to a compound with one d electron that really has none, as it does the metal SrVO₃, and VO₂, whose ions really pair."], "caution": "Some of these results are doubtful; see the notes after them.", "values": {"infrared_active_lines": 15, "strongest_line_cm-1": 467, "its_intensity_km_per_mol": 1933, "total_intensity_km_per_mol": 11267, "highest_polar_longitudinal_frequency_cm-1": 707, "lines": [{"frequency_cm-1": 65, "symmetry": "Au (∥ b)", "relative_intensity": 33, "raman_active": false, "kinetic_energy": "O 56%, Sr 38%"}, {"frequency_cm-1": 90, "symmetry": "Bg", "relative_intensity": null, "raman_active": true, "kinetic_energy": "Sr 68%, O 32%"}, {"frequency_cm-1": 128, "symmetry": "Bu (⊥ b)", "relative_intensity": 2, "raman_active": false, "kinetic_energy": "La 47%, Sr 44%"}, {"frequency_cm-1": 133, "symmetry": "Ag", "relative_intensity": null, "raman_active": true, "kinetic_energy": "Sr 100%"}, {"frequency_cm-1": 139, "symmetry": "Bg", "relative_intensity": null, "raman_active": true, "kinetic_energy": "O 100%", "motion": "turns WO₆ groups"}, {"frequency_cm-1": 142, "symmetry": "Bu (⊥ b)", "relative_intensity": 42, "raman_active": false, "kinetic_energy": "O 28%, W 27%, Sr 26%"}, {"frequency_cm-1": 153, "symmetry": "Ag", "relative_intensity": null, "raman_active": true, "kinetic_energy": "Sr 99%"}, {"frequency_cm-1": 154, "symmetry": "Au (∥ b)", "relative_intensity": 7, "raman_active": false, "kinetic_energy": "La 52%, Sr 25%, O 24%"}, {"frequency_cm-1": 161, "symmetry": "Bu (⊥ b)", "relative_intensity": 7, "raman_active": false, "kinetic_energy": "Sr 67%, W 18%"}, {"frequency_cm-1": 174, "symmetry": "Bg", "relative_intensity": null, "raman_active": true, "kinetic_energy": "O 69%, Sr 31%", "motion": "turns WO₆ groups"}, {"frequency_cm-1": 186, "symmetry": "Bu (⊥ b)", "relative_intensity": 24, "raman_active": false, "kinetic_energy": "La 61%, W 19%, O 16%"}, {"frequency_cm-1": 204, "symmetry": "Au (∥ b)", "relative_intensity": 0, "raman_active": false, "kinetic_energy": "W 39%, O 38%, La 16%"}, {"frequency_cm-1": 242, "symmetry": "Au (∥ b)", "relative_intensity": 9, "raman_active": false, "kinetic_energy": "O 93%", "motion": "bends WO₆ groups"}, {"frequency_cm-1": 273, "symmetry": "Bu (⊥ b)", "relative_intensity": 76, "raman_active": false, "kinetic_energy": "O 57%, W 35%", "motion": "bends WO₆ groups"}, {"frequency_cm-1": 278, "symmetry": "Ag", "relative_intensity": null, "raman_active": true, "kinetic_energy": "O 99%", "motion": "turns WO₆ groups"}, {"frequency_cm-1": 303, "symmetry": "Au (∥ b)", "relative_intensity": 36, "raman_active": false, "kinetic_energy": "O 77%, W 22%", "motion": "bends WO₆ groups"}, {"frequency_cm-1": 303, "symmetry": "Bu (⊥ b)", "relative_intensity": 54, "raman_active": false, "kinetic_energy": "O 79%", "motion": "bends WO₆ groups"}, {"frequency_cm-1": 331, "symmetry": "Bu (⊥ b)", "relative_intensity": 37, "raman_active": false, "kinetic_energy": "O 87%", "motion": "bends WO₆ groups"}, {"frequency_cm-1": 333, "symmetry": "Ag", "relative_intensity": null, "raman_active": true, "kinetic_energy": "O 100%", "motion": "bends WO₆ groups"}, {"frequency_cm-1": 359, "symmetry": "Bg", "relative_intensity": null, "raman_active": true, "kinetic_energy": "O 99%", "motion": "bends WO₆ groups"}, {"frequency_cm-1": 401, "symmetry": "Ag", "relative_intensity": null, "raman_active": true, "kinetic_energy": "O 100%", "motion": "bends WO₆ groups"}, {"frequency_cm-1": 467, "symmetry": "Au (∥ b)", "relative_intensity": 100, "raman_active": false, "kinetic_energy": "O 97%", "motion": "stretches W–O antisymmetrically"}, {"frequency_cm-1": 489, "symmetry": "Bu (⊥ b)", "relative_intensity": 67, "raman_active": false, "kinetic_energy": "O 98%", "motion": "stretches W–O antisymmetrically"}, {"frequency_cm-1": 493, "symmetry": "Bu (⊥ b)", "relative_intensity": 89, "raman_active": false, "kinetic_energy": "O 97%", "motion": "stretches W–O antisymmetrically"}, {"frequency_cm-1": 546, "symmetry": "Ag", "relative_intensity": null, "raman_active": true, "kinetic_energy": "O 100%", "motion": "stretches W–O antisymmetrically"}, {"frequency_cm-1": 566, "symmetry": "Bg", "relative_intensity": null, "raman_active": true, "kinetic_energy": "O 100%", "motion": "stretches W–O antisymmetrically"}, {"frequency_cm-1": 768, "symmetry": "Ag", "relative_intensity": null, "raman_active": true, "kinetic_energy": "O 100%", "motion": "stretches W–O symmetrically"}]}, "structure": {"cell": {"a": 10.15, "b": 6.001, "c": 6.016, "beta": 124.55}, "sites": [["Sr", "4i", 0.2452, 0, 0.7204], ["La", "2a", 0, 0, 0], ["W", "2d", 0, 0.5, 0.5], ["O", "4i", 0.2845, 0, 0.1788], ["O", "8j", 0.0619, 0.2648, 0.3347]], "relaxed_in": "r²SCAN+U (U = 3 eV on W)", "starting_structure": "a calculated one from the Alexandria database"}, "ground_state": {"method": "r²SCAN+U", "program": "dft", "energy_above_hull_meV_per_atom": 79, "magnetic_order": "antiferromagnetic"}, "notes_on_the_results": {"notes": ["The second strongest line, at 493 cm⁻¹, is 89% as strong as the strongest, so a small error could make them change places.", "The Born charges, as means over directions and each element's atoms, are 2.49 for Sr, 4.65 for La, 6.37 for W and −2.66 for O. A line's dipole needn't follow from the mean Born charges, since their principal values run from −4.77 to −1.56 for O.", "The remaining notes are on the crystal's structure and ground state.", "The lowest calculated mixture of competing phases rests on the fitted energy of W, with which that metal's compounds are usually off by 0.1 eV for each of its atoms, and seldom by over 0.3. Alloys and other metal-rich compounds of W are left out in r²SCAN+U, and one of them might lower the mixture."]}, "run_times": {"this_property": ["r²SCAN+U finite-difference Γ-point phonons with their ground state (20 atoms, 60 k-points, spin-polarised): 13 min on 16 vCPUs (Intel Xeon).", "r²SCAN+U single point with Berry-phase polarisation, 31 runs (20 atoms, 100 k-points, spin-polarised): 21 to 94 s each on 16 vCPUs, summing to 33 min.", "HSE06 single point (20 atoms, 18 k-points, spin-polarised): 5.5 min on 16 vCPUs (Intel Xeon).", "HSE06 DFPT permittivity and Born charges with their ground state (20 atoms, 18 k-points, further k-points of its own for the field's response, spin-polarised): 6.7 min on 32 vCPUs (Intel Xeon).", "Together these used 17 vCPU-hours."]}}